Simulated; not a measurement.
{"formula": "Ba2CeZnSe5", "space_group": "Cmc2_1", "property": "electric field gradients and quadrupole couplings", "method": {"name": "r²SCAN+rVV10", "program": "dft", "known_error": "In our tests on 74 crystals, 83 quadrupole couplings of various elements lay typically 10% from the measured ones, and within 25% four times in five, though small ones can be far off."}, "notes": ["The gradients are for atoms at rest. Vzz is the tensor's principal value of largest size. A coupling is the size of eQVzz/h, for the isotope's tabulated quadrupole moment Q (Stone, IAEA, INDC(NDS)-0833, 2021). A site's number counts its element's sites in the structure's order.", "Spin–orbit coupling is left out, which can move the gradients at and beside Ce. In our tests it moved some heavy elements' by next to nothing, and Bi's in Bi₂Se₃ by over half.", "The remaining notes are on the crystal's structure and ground state.", "r²SCAN leaves the 4f electron of trivalent Ce at the Fermi level, which can make an insulator a metal. A partly filled 4f shell has several states in r²SCAN, and a calculation can end in one that is up to 0.1 eV per atom above the lowest."], "caution": "Some of these results are doubtful; see the notes after them.", "structure": {"cell": {"a": 4.299, "b": 18.479, "c": 13.192}, "sites": [["Ba", "4a", 0, 0.1141, 0], ["Ba", "4a", 0, 0.1221, 0.363], ["Ce", "4a", 0, 0.1999, 0.6697], ["Zn", "4a", 0, 0.4441, 0.2577], ["Se", "4a", 0, 0.0452, 0.6594], ["Se", "4a", 0, 0.2964, 0.0267], ["Se", "4a", 0, 0.3093, 0.3173], ["Se", "4a", 0, 0.3498, 0.6798], ["Se", "4a", 0, 0.5016, 0.4191]], "relaxed_in": "r²SCAN+rVV10", "starting_structure": "a calculated one from the Alexandria database"}, "values": {"sites": {"Ba1": {"Vzz_1e21_V_per_m2": 6.62, "asymmetry": 0.81, "isotope": "137Ba", "quadrupole_coupling_size_MHz": 37.8, "highest_NQR_line_MHz": 20.8}, "Ba2": {"Vzz_1e21_V_per_m2": 6.02, "asymmetry": 0.36, "isotope": "137Ba", "quadrupole_coupling_size_MHz": 34.4, "highest_NQR_line_MHz": 17.5}, "Ce": {"Vzz_1e21_V_per_m2": null}, "Zn": {"Vzz_1e21_V_per_m2": 5.0, "asymmetry": 0.67, "Vzz_axis": "towards a neighbouring Se", "isotope": "67Zn", "quadrupole_coupling_size_MHz": 14.7, "highest_NQR_line_MHz": 4.12}, "Se1": {"Vzz_1e21_V_per_m2": 13.1, "asymmetry": 0.61}, "Se2": {"Vzz_1e21_V_per_m2": -2.21, "asymmetry": 0.0}, "Se3": {"Vzz_1e21_V_per_m2": 6.99, "asymmetry": 0.11}, "Se4": {"Vzz_1e21_V_per_m2": 1.68, "asymmetry": 0.81}, "Se5": {"Vzz_1e21_V_per_m2": 16.7, "asymmetry": 0.2}}}, "ground_state": {"method": "r²SCAN+rVV10", "program": "dft", "energy_above_hull_meV_per_atom": 8, "magnetic_order": "none"}, "notes_on_the_results": {"notes": ["In 10²¹ V/m², Vzz comes out as +7.96 (asymmetry 0.81) at Ce. That isn't given as a value, since the f shell may be partly filled, and this calculation can't be relied on for which of its orbitals are filled.", "Where the asymmetry is near 1, Vzz's sign and axis say little.", "The remaining notes are on the crystal's structure and ground state.", "At its size, the gap in r²SCAN+rVV10 is typically 20 to 40% too narrow, by our tests, and can be under half the real one.", "Its Ce comes out tetravalent, with no moment, which is doubtful in a compound without N, O, F or Cl: in our tests Ce was trivalent in all 30 such compounds that had a gap and a measured structure, though most of their formulas ask for that. So the real crystal, if it exists, may have moments on Ce, and then a narrower gap or none, whatever the method's usual error."]}, "run_times": {"this_property": ["r²SCAN+rVV10 single point with electric field gradients (18 atoms, 80 k-points): 56 s on 16 vCPUs (Intel Xeon)."]}}